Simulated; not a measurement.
{"formula": "SbOF3", "space_group": "P-1", "property": "point defect", "of": {"defect": "W on Sb's site", "site": ["Sb", "2i", 0.0284, 0.0281, 0.2103]}, "method": {"name": "r²SCAN+rVV10 supercell at one k-point, searched from several starting structures in PBEsol, corrected for its size, and set against HSE06's band edges", "program": "VASP 6.6.1, with our DFT code for the band edges and the permittivity, and pydefect 0.10.1 for the correction"}, "notes": ["Charges from +1 to −1 were calculated, in a supercell of 60 atoms whose images lie 9.6 Å apart. There, at one mean-value k-point, away from Γ, VASP relaxed eleven defect structures with PBEsol, and then, with r²SCAN+rVV10, the best at each charge that the defect held. A relaxation stops, often at its first step in the second functional, once it is predicted to gain under 4 meV more in the first or 8 meV in the second, and that gain is counted. One that runs out of steps may have up to 50 meV left. The size correction (after Kumagai and Oba) uses a static permittivity of 2.9 to 7.2 by axis. Of two sites it is on the one that is lowest at a charge of +1, by 0.31 eV in PBEsol. Its other charges were started only there, and on another site its levels may differ.", "Only the nearest neighbours are listed, so longer bonds may be left out.", "The remaining notes are on the crystal's structure and ground state.", "The gap of a halide in r²SCAN+rVV10 is typically 25 to 35% too narrow, by our tests."], "caution": "Some of these results are doubtful; see the notes after them.", "values": {"stable_charges": null, "transition_levels": null}, "structure": {"cell": {"a": 5.428, "b": 7.787, "c": 8.277, "alpha": 95.44, "beta": 115.02, "gamma": 100.42}, "sites": [["Sb", "2i", 0.0284, 0.0281, 0.2103], ["Sb", "2i", 0.0877, 0.3159, 0.5736], ["O", "2i", 0.0314, 0.7688, 0.6785], ["O", "2i", 0.1288, 0.8903, 0.3969], ["F", "2i", 0.0641, 0.8587, 0.0159], ["F", "2i", 0.184, 0.4475, 0.8003], ["F", "2i", 0.2336, 0.559, 0.5192], ["F", "2i", 0.3437, 0.1038, 0.9061], ["F", "2i", 0.4011, 0.1293, 0.2699], ["F", "2i", 0.4458, 0.2766, 0.6463]], "relaxed_in": "r²SCAN+rVV10", "starting_structure": "a calculated one from the Alexandria database"}, "ground_state": {"method": "r²SCAN+rVV10", "program": "our DFT code", "energy_above_hull_meV_per_atom": 33, "magnetic_order": "none"}, "notes_on_the_results": {"notes": ["The band edges are HSE06's, by our DFT code, 4.9 eV apart. Aligned by the mean electrostatic potential, HSE06's valence-band top lies 0.96 eV below r²SCAN+rVV10's, and its conduction-band bottom 0.39 eV above r²SCAN+rVV10's, whose gap is 3.55 eV with the supercell's settings. These values leave out spin–orbit coupling, which hardly changes the ground state's gap. Unless it is said below, a deep level stays put while those edges move, so its depth changes by that edge's shift.", "The defect's levels aren't settled, since at a charge of −1 the whole cell rearranged. Started from the same rearrangement, the perfect supercell gains nothing that matters in PBEsol, so the rearrangement is the defect's own, and reaches too far for this cell.", "The study goes on without counting those runs of the defect, so none of the numbers below is settled. That leaves no calculated state at a charge of −1, though one there may be stable. It may lie far lower, so any formation energy below may be far too high, and any charge beyond those that were calculated is a guess. As the Fermi level rises through the gap, the defect's charge goes from +1 to 0. (+1/0) lies 3.98 eV above the valence-band top and 0.91 eV below the conduction-band bottom. A missing state could only deepen the donor level.", "At a charge of +1, it has 2 O at 1.78 Å and 4 F at 1.84 to 2.13 Å, where Sb had 4 F at 1.86 to 2.08 Å and 2 O at 1.91 Å. At a charge of 0, with one unpaired electron and 46% of the atoms' spin on one Sb and one W, it has 2 O at 1.73 to 1.81 Å and 4 F at 1.84 to 2.16 Å, where Sb had 4 F at 1.86 to 2.08 Å and 2 O at 1.91 Å.", "Formation energy, not settled: 0.52 eV with the Fermi level in mid-gap (−1.93 eV at the valence-band top and 2.06 eV at the conduction-band bottom), with chemical potentials, counted from the elements at 0 K, of −8.06 eV for W and −4.12 eV for Sb, in equilibrium with solid SbF₅ (structure by analogy), solid SbO₂F from our own calculations, solid Sb₇F₂₉ from the Materials Project and solid WO₂F₂ from the Materials Project. By these energies the crystal can't form from F₂ and O₂ at 1000 K and 1 bar (−1.09 eV for F and −1.10 eV for O), so, of the growths that its competing phases allow, the one that needs the least of those gases is taken, whether or not it is the best. Where the energy is below zero, the defect would form until it had moved the Fermi level. These energies put the crystal 33 meV per atom above its competing phases of other formulas, so it is taken as level with them, which narrows the chemical potentials' range or fixes them.", "At a charge of 0 the defect can capture a hole from the valence-band top, which frees 3.98 eV. Its luminescence isn't settled, since its levels aren't, so these numbers are only for information. The atoms then move, by 3.3 amu^½ Å in mass-weighted distance, and give 1.59 eV to phonons, so the emission peaks at 2.39 eV. Of that relaxation, 0.43 eV is the correction for the cell's size, mostly for the ions' polarisation beyond it. The motion and its forces are only those within the cell. By the forces that set off that motion, the phonons' mean energy is 58 meV, and so the Huang–Rhys factor is 27. That makes the band 0.72 eV wide at half its height in the cold, and 0.80 eV at 300 K. The two states' parabolas cross 0.90 eV up, which is the classical barrier to capture without light. Any error in HSE06's gap passes into these energies.", "At a charge of −1 at least one starting structure didn't settle, or rearranged the whole cell, and is left out. Where W has a partly filled d or f shell, its levels are less sure, since r²SCAN misplaces such a shell.", "These further numbers aren't settled. A state at a charge of −1 isn't counted, since the whole cell rearranged. If it is counted, then by r²SCAN+rVV10's own states, at +1, 0 and −1, (+1/−1) lies 1.27 eV below the conduction-band bottom.", "The remaining notes are on the crystal's structure and ground state.", "The crystal's relaxation moved far from the starting structure.", "Another structure of this formula, one built by analogy with a form of IOF₃, in space group P2_12_12_1, whose strongest bonds, judged by their lengths, form a three-dimensional network, lies 27 meV per atom below the crystal."], "on_the_method": {"known_error": "Twenty donors' levels were 0.15 eV from measured ones on average, but the seven deeper than 0.1 eV were 0.4 off and the worst 1.4; formation energies were 0.5 eV off for Schottky and Frenkel pairs, nearly all in halides, and a like calculation of neutral oxygen vacancies was 0.8 eV off."}}, "run_times": {"this_property": ["Our DFT code, r²SCAN single point (20 atoms, 40 k-points): 17 s on 4 vCPUs (AMD EPYC).", "Our DFT code, r²SCAN single point (20 atoms, 140 k-points): 16 s on 16 vCPUs (AMD EPYC).", "Our DFT code, r²SCAN single point with band energies, 2 runs (20 atoms, 40 k-points): 8 s (bands at 14 k-points) and 24 s (bands at 128 k-points) on 16 vCPUs (AMD EPYC).", "Our DFT code, HSE06 single point with band energies (20 atoms, 18 k-points, bands at 1 k-point): 51 s on 16 vCPUs (AMD EPYC).", "Our DFT code, r²SCAN single point with band energies (20 atoms, 72 k-points, bands at 4 k-points): 8 s on 16 vCPUs (AMD EPYC).", "Our DFT code, r²SCAN DFPT Γ-point phonons, permittivity and Born charges with their ground state (20 atoms, 40 k-points, further k-points of its own for the field's response): 82 s on 16 vCPUs (Intel Xeon).", "pydefect, finite-size charge corrections, 13 runs: 2 s each on 4 vCPUs (AMD EPYC), summing to 26 s.", "Its runs, timed or not, include those on the perfect crystal, and any on an element, but not those behind its hull of competing phases."]}}